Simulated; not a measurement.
{"formula": "Ca2Mg2GeSi", "space_group": "P4mm", "property": "dielectric response", "method": {"name": "r²SCAN perturbation theory, at 0 K", "program": "our DFT code", "known_error": "In our tests against measurements, in r²SCAN, electronic permittivities of main-group and closed-shell compounds were typically 4% too high (65 crystals), and static ones from 20 to 40 were 16% off (20, mostly measured at room temperature)."}, "notes": ["The indices and the reflectance, at normal incidence, hold well below the gap and above the vibrations, and the polarisability is by Clausius and Mossotti's relation. A single permittivity is a mean over directions, and the single index and the reflectance follow from the mean electronic permittivity. The principal indices are listed lowest first, and the birefringence is their spread.", "Tensors have x along a and y in the plane of a and b, and a Born tensor is that of the atom at its site's listed position, with a row for each direction of the field. An element's sites are numbered in the structure's order.", "The listed frequencies are harmonic, at Γ and transverse, with each degenerate set given once. Stability away from Γ wasn't calculated.", "The static permittivity is for a cell that keeps its shape, so it leaves out any part from a piezoelectric strain."], "caution": "Some of these results are doubtful; see the notes after them.", "structure": {"cell": {"a": 4.391, "c": 7.295}, "sites": [["Ca", "1a", 0, 0, 0], ["Ca", "1b", 0.5, 0.5, 0.3086], ["Mg", "2c", 0.5, 0, 0.6554], ["Ge", "1a", 0, 0, 0.4214], ["Si", "1b", 0.5, 0.5, 0.8853]], "relaxed_in": "r²SCAN", "starting_structure": "a calculated one from the Open Quantum Materials Database"}, "values": {"static_permittivity": 27.7, "electronic_permittivity": 15.5, "ionic_permittivity": 12.2, "refractive_index": 3.93, "principal_refractive_indices": [3.649, 4.069, 4.069], "birefringence": 0.42, "reflectance_below_the_gap": 0.354, "electronic_polarisability_Å3_per_formula_unit": 27.8, "static_permittivity_tensor": [[30.0, 0, 0], [0, 30.0, 0], [0, 0, 23.1]], "electronic_permittivity_tensor": [[16.6, 0, 0], [0, 16.6, 0], [0, 0, 13.3]], "born_charges_e": [{"site": "Ca1", "mean": 2.59, "tensor": [[2.46, 0, 0], [0, 2.46, 0], [0, 0, 2.86]]}, {"site": "Ca2", "mean": 2.52, "tensor": [[2.39, 0, 0], [0, 2.39, 0], [0, 0, 2.78]]}, {"site": "Mg", "mean": 1.27, "tensor": [[1.53, 0, 0], [0, 1.52, 0], [0, 0, 0.76]]}, {"site": "Ge", "mean": -3.72, "tensor": [[-3.83, 0, 0], [0, -3.83, 0], [0, 0, -3.49]]}, {"site": "Si", "mean": -3.93, "tensor": [[-4.06, 0, 0], [0, -4.06, 0], [0, 0, -3.67]]}], "infrared_active_frequencies_cm-1": [125, 144, 167, 168, 186, 233, 240, 290, 312], "permittivity_that_each_adds": [3.02, 2.2, 2.17, 0.49, 0.01, 0.86, 3.15, 0.11, 0.21], "other_optical_frequencies_cm-1": [227], "highest_polar_longitudinal_frequency_cm-1": 323}, "ground_state": {"method": "r²SCAN", "program": "our DFT code", "energy_above_hull_meV_per_atom": 24, "magnetic_order": "none"}, "repeats": [{"of": "the dielectric response", "report": ["The electronic permittivity wasn't repeated. In r²SCAN the least direct gap is only 0.32 eV, and under 1 eV VASP's response needs more k-points than we give it time for. The repeat of the ions' part gave nothing.", "The Born charges weren't repeated either, so only the lowest and highest transverse frequencies count as repeated.", "VASP calculated the vibrations at Γ from displacements in r²SCAN, for the crystal as our DFT code relaxed it.", "Optical vibrations at Γ in cm⁻¹, each with the element that has the largest share of its kinetic energy: 125 (×2, 50% Ca), 144 (×2, 84% Ca), 166 (58% Ge), 167 (×2, 32% Si), 186 (100% Ca), 227 (100% Mg), 232 (63% Si), 240 (×2, 57% Mg), 289 (×2, 91% Mg), 311 (68% Mg). In a polar crystal these are the transverse frequencies."], "run_times": {"this_calculation": ["Our DFT code, r²SCAN DFPT Γ-point phonons with their ground state (6 atoms, 294 k-points): 27 s on 16 vCPUs (AMD EPYC)."]}}], "notes_on_the_results": {"notes": ["The k-mesh may be coarse for the vibrations. It wasn't refined further, since a small error in their forces would change the static permittivity by under 4%.", "The least direct gap is only 0.32 eV in r²SCAN, whose gaps are usually too narrow, so the electronic permittivity and the figures that grow with it may be too large. In our tests r²SCAN's ε∞ was 7% above measurement in GaAs, but 29% in Cu₂O, whose band edge has d states.", "Of the 12.2 that the ions add to the mean permittivity, 3.15 comes from the vibration at 240 cm⁻¹ (kinetic energy 57% Mg and 39% Si), 3.02 from that at 125 cm⁻¹ (50% Ca and 46% Ge) and 2.20 from that at 144 cm⁻¹ (84% Ca). The polar vibrations' mean frequency, weighted by what each adds and taken over inverse squares, is 161 cm⁻¹.", "The lowest optical vibration's kinetic energy is 50% Ca and 46% Ge, and the highest one's 68% Mg and 25% Si.", "With so narrow a gap the electronic permittivity can be far off.", "The remaining notes are on the crystal's structure and ground state.", "In r²SCAN, a gap as narrow as this crystal's is often half the real one, or less."]}, "run_times": {"this_property": ["Our DFT code, r²SCAN DFPT Γ-point phonons, permittivity and Born charges with their ground state (6 atoms, 294 k-points, further k-points of its own for the field's response): 98 s on 16 vCPUs (AMD EPYC)."]}}